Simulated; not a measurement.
{"formula": "C4H6Cl4N2Te", "space_group": "P-1", "property": "band gap", "method": {"name": "HSE06, without phonons or spin–orbit coupling, but for the values that name the coupling", "program": "dft", "known_error": "In our tests on crystals of molecules or rare-gas atoms, HSE06's gap was 2 to 4.6 eV narrower than our G₀W₀'s and 3.8 narrower than one measured band gap, though 0.3 above one edge of absorption."}, "notes": ["The change that spin–orbit coupling makes to the gap is from HSE06 made self-consistent with it.", "Coordinates of k are in the reciprocal axes of the conventional cell."], "structure": {"cell": {"a": 5.844, "b": 7.284, "c": 12.419, "alpha": 89.24, "beta": 89.24, "gamma": 84.47}, "sites": [["C", "2i", 0.0086, 0.1043, 0.1174], ["C", "2i", 0.0358, 0.7612, 0.4944], ["C", "2i", 0.148, 0.2366, 0.4273], ["C", "2i", 0.1915, 0.7716, 0.9061], ["H", "2i", 0.098, 0.1702, 0.3541], ["H", "2i", 0.1586, 0.6873, 0.977], ["H", "2i", 0.185, 0.3772, 0.4075], ["H", "2i", 0.2335, 0.6822, 0.8375], ["H", "2i", 0.3019, 0.1602, 0.4599], ["H", "2i", 0.3364, 0.851, 0.9216], ["N", "2i", 0.171, 0.0056, 0.1343], ["N", "2i", 0.1851, 0.7589, 0.4326], ["Te", "2i", 0.4246, 0.7546, 0.2488], ["Cl", "2i", 0.2191, 0.5006, 0.1745], ["Cl", "2i", 0.3372, 0.2612, 0.9053], ["Cl", "2i", 0.3415, 0.4703, 0.654], ["Cl", "2i", 0.3499, -0.0008, 0.6774]], "relaxed_in": "r²SCAN+rVV10", "starting_structure": "a measured one from the Crystallography Open Database"}, "values": {"band_gap_eV": 4.23, "gap_type": "indirect, but nearly direct", "valence_top_at": "zone-boundary point k = (0, 0.5, 0)", "conduction_bottom_at": "Γ", "least_direct_gap_eV": 4.26, "least_direct_gap_at": "Γ", "band_gap_with_spin_orbit_eV": 4.07, "least_direct_gap_with_spin_orbit_eV": 4.1}, "ground_state": {"method": "r²SCAN+rVV10", "program": "dft", "energy_above_hull_meV_per_atom": 273, "band_gap_eV": 3.52, "band_gap_with_spin_orbit_eV": 3.38, "magnetic_order": "none"}, "notes_on_the_results": {"notes": ["The remaining notes are on the crystal's structure and ground state.", "Its volume ends 5% smaller than in the measured structure from which it began. The calculation leaves out thermal and zero-point expansion."]}, "run_times": {"this_property": ["HSE06 single point with band energies (34 atoms, 12 k-points, bands at 6 k-points): 13 s on 16 vCPUs (AMD EPYC).", "HSE06 single point (34 atoms, 8 k-points): 18 s on 16 vCPUs (Intel Xeon).", "HSE06+SOC single point (34 atoms, 8 k-points): 56 s on 16 vCPUs (AMD EPYC).", "Together these used 23 vCPU-minutes."]}}